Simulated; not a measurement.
{"formula": "Rb3La3HfS8", "space_group": "R-3m", "property": "orbital make-up of the electronic states", "method": {"name": "r²SCAN+rVV10, with Löwdin's projections of the states", "program": "our DFT code", "known_error": "In our tests on 61 crystals, our DFT code and VASP agreed within 0.05 eV on a centre and 1 point on a share nine times in ten, but another choice of orbitals often changes a share by 10 to 60% of itself, and typically moves a centre by 0.1 eV, or by 0.3 for an early metal's d and 0.7 for a metal's p."}, "notes": ["Our DFT code projects the states on free atoms' orbitals, made orthogonal by Löwdin's method, and our own script averages over energy, so counts and shares are approximate.", "A shell's centre is the mean energy of the middle 80% of its filled states, over all its element's atoms, and its marks are the means around their 10% and 90% points. Its count includes its share of the bonds, so a formally empty shell has one too.", "Energies are from the valence-band top, and states are counted down to −12 eV, or −17 for Rb 4p, La 5d, Hf 5d and S 3p. A shell may have gaps between its marks, so its centre is a mean and needn't be a level. Weight in a distant band can pull a mark far out, and the centre too.", "The shares of the highest filled and the lowest empty state are means over any states that are degenerate with them. Those within 0.3 eV can differ, since a flatter band nearby can outweigh that state.", "The rest of the states lies in shells that aren't named, such as most elements' outer s, or in no orbital, as between the atoms. Most metals' empty p shells aren't projected on, so their neighbours' counts and shares take in part of that weight.", "The d shell of La is wide enough to take in part of the neighbours' states, so its weight in the filled states can be too high.", "The f shell of La is empty in the free atom, so its count is mixed in from other states, and its weight in the filled states depends much on the projection.", "These states are calculated without spin–orbit coupling, which would split Hf 5d and Rb 4p.", "The remaining notes are on the crystal's structure and ground state.", "The gap in r²SCAN+rVV10 is typically 20 to 30% too narrow, by our tests."], "values": {"filled_shells": {"Rb 4p": {"electrons_per_atom": 6.0, "centre_eV": -9.81, "lower_mark_eV": -10.3, "upper_mark_eV": -9.6}, "La 5d": {"electrons_per_atom": 1.7, "centre_eV": null, "lower_mark_eV": null, "upper_mark_eV": -0.8}, "La 4f": {"electrons_per_atom": 0.2, "centre_eV": -0.71, "lower_mark_eV": -4.0, "upper_mark_eV": -0.1}, "Hf 5d": {"electrons_per_atom": 2.5, "centre_eV": null, "lower_mark_eV": null, "upper_mark_eV": -1.3}, "S 3p": {"electrons_per_atom": 4.9, "centre_eV": -1.23, "lower_mark_eV": -2.4, "upper_mark_eV": -0.2}}, "shares_within_0.3_eV_of_the_valence_band_top_percent": {"S 3p": 91, "La 4f": 3, "La 5d": 2, "the rest": 3}, "shares_within_0.3_eV_of_the_conduction_band_bottom_percent": {"La 5d": 52, "Hf 5d": 24, "S 3p": 11, "La 4f": 2, "the rest": 11}, "shares_of_the_highest_filled_state_percent": {"S 3p": 92, "La 4f": 6, "the rest": 2}, "shares_of_the_lowest_empty_state_percent": {"La 5d": 55, "Hf 5d": 23, "S 3p": 10, "the rest": 12}}, "structure": {"cell": {"a": 8.309, "c": 23.145}, "sites": [["Rb", "9d", 0.5, 0, 0.5], ["La", "9e", 0.5, 0, 0], ["Hf", "3a", 0, 0, 0], ["S", "6c", 0, 0, 0.2659], ["S", "18h", 0.1501, 0.8499, 0.062]], "relaxed_in": "r²SCAN+rVV10", "starting_structure": "a calculated one from the Alexandria database"}, "ground_state": {"method": "r²SCAN+rVV10", "program": "our DFT code", "energy_above_hull_meV_per_atom": 34, "magnetic_order": "none"}, "notes_on_the_results": {"notes": ["Part of La 5d lies far down, among the s bands, which pull its lower mark down to −11.0 eV, and can pull its centre too, which comes out at −2.71 eV, so neither is given as a value.", "Part of Hf 5d lies far down, among the s bands, which pull its lower mark down to −10.4 eV, and can pull its centre too, which comes out at −2.69 eV, so neither is given as a value.", "The highest energy at which Rb 4p holds most of the states is −9.38 eV, and the next band begins 6.15 eV above that."]}, "run_times": {"this_property": ["Our DFT code, r²SCAN+rVV10 single point with density of states (15 atoms, 4×4×4 k-mesh, 8×8×8 k-mesh for the density of states): 48 s on 16 vCPUs (Intel Xeon)."]}}